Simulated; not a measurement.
{"formula": "K3PtP2", "space_group": "C2/c", "property": "band gap", "method": {"name": "HSE06, without phonons or spin–orbit coupling, but for the values that name the coupling", "program": "dft", "known_error": "In our tests HSE06 closed several narrow gaps, of up to 0.3 eV, and an optical one of 0.75 eV. A zero can also be false where the real crystal has a lower symmetry."}, "caution": "The crystal's structure or ground state is in some doubt; see the notes after the results.", "values": {"band_gap_eV": 0.0, "band_gap_with_spin_orbit_eV": 0.0}, "structure": {"cell": {"a": 9.855, "b": 9.607, "c": 7.198, "beta": 89.32}, "sites": [["K", "4e", 0, 0.1147, 0.25], ["K", "8f", 0.1754, 0.4384, 0.4876], ["Pt", "4e", 0, 0.7699, 0.25], ["P", "8f", 0.2147, 0.236, 0.8575]], "relaxed_in": "r²SCAN+rVV10", "starting_structure": "a calculated one from the Alexandria database"}, "ground_state": {"method": "r²SCAN+rVV10", "program": "dft", "energy_above_hull_meV_per_atom": 48, "band_gap_eV": 0.0, "band_gap_with_spin_orbit_eV": 0.0, "magnetic_order": "none"}, "notes_on_the_results": {"notes": ["The valence and conduction bands overlap, by at least 0.21 eV.", "When HSE06 is made self-consistent with spin–orbit coupling, any gap is still under 0.05 eV.", "The remaining notes are on the crystal's structure and ground state.", "The ground state's bands, in r²SCAN+rVV10, touch or overlap only slightly, and that functional can close a real gap."]}, "run_times": {"this_property": ["HSE06 single point with band energies (12 atoms, 45 k-points, bands at 5 k-points): 24 s on 16 vCPUs (AMD EPYC).", "HSE06+SOC single point with band energies (12 atoms, 45 k-points, bands at 2 k-points): 2.1 min on 32 vCPUs (Intel Xeon).", "Together these used 75 vCPU-minutes."]}}